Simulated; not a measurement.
{"material": "A monolayer of ZrOF₂, of NbOI₂'s type", "method": "Plane-wave PAW DFT in VASP, with static nuclei and a dipole correction, for a free-standing layer. It's relaxed in r²SCAN+rVV10 at 700 eV and 8×6 k-points, and everything is relaxed again in each of r²SCAN, PBEsol and LDA. The polar form's lattice is relaxed. HSE06 gives single points on the r²SCAN+rVV10 structures, at 450 eV and 6×4 k-points. Levels are generalised Kohn–Sham ones, on the mesh and the lines of symmetry, or for HSE06 on its mesh and at the main method's edges and valleys. Spin–orbit coupling is left out unless it's named, and starts with spin were tried in r²SCAN+rVV10. The layer's type of structure is assumed, and it may never have been made in that form. The polar form is tested by shaking it and relaxing it again without symmetry, in one cell. A reversal is the same in every cell, on the polar form's lattice. Its path is a climbing-image elastic band without symmetry, by way of the lowest of several forms that lie midway between the polarities. Any other of those that lies under that band's top gets a band too, and the lowest top, to within 1%, is the barrier. It's tested for a lower way beside it, by its curvatures or, if it's a midway form, by a shake. HSE06's barrier is only the highest of its energies at the summits and wells of r²SCAN+rVV10's path, and not its own saddle's. Real layers switch by nuclei and moving walls, so the barrier gives no coercive field or Curie temperature. The FFT grids are set by hand, so that compared runs share them, and VASP warns wherever one is under its accurate size.", "definitions": "The layer has metal–oxygen chains along x, which halogens bridge along y, in a rectangular cell of 8 atoms. Its polar shift is the metals' along x, from midway between their oxygens. The pairing is the difference between the long and short metal–metal distances along y. The polarisation is the dipole per area, from Berry phases on the straight way from no shift, and the effective charge is a metal's share of that dipole over the shift.", "known_errors": ["Against measurements, r²SCAN+rVV10's mean absolute error, as a share of their mean, is 0.4% for lattice constants (16 values; 8% in changes between like cases, with 15 of 16 the right way; mark met); 21% for polar displacements in the types of NbOI₂ and CuInP₂S₆ (8 values, mostly too low; 33% in changes between like cases, with 5 of 5 the right way; mark missed); 5% for the metals' pairing in NbOI₂'s type (3 values, mostly too high; 16% in changes between like cases, with 3 of 3 the right way; mark met); and it's right on whether one cell is polar, antipolar or centred for 17 of 17 compounds (mark met). The marks are our own, and were set beforehand. Nearly all those measurements are of bulk crystals, and some at room temperature. They don't include the lattices of SnS, SnSe, GeS or GeSe, on which the methods differ far more.", "Polarisations and barriers weren't checked against measurements. In an early sample of these monolayers, r²SCAN+rVV10's barriers differ from the RPA's by 4.6% (4 cases, mostly above, and 8% at worst). A barrier depends steeply on the lattice. Repeats with other shakes and four times the search found no lower form, and moved the relaxed barriers by up to 0.2 meV a cell in SnS, GeSe and In₂Se₃, and 2.5 meV (0.9%) in CuInP₂S₆.", "In an early sample, Quantum ESPRESSO differs from VASP by 0.1% (2 cases, mostly below, and 0.8% at worst) in the polarisation, and 3.0% (2 cases, and 47% at worst) in the barrier. Each such percentage is the sum of the differences' sizes over the sum of the values'. A later case can differ by more than the sample's worst.", "Band edges and gaps weren't checked against measurements. These methods' gaps, HSE06's included, are usually under a free layer's quasiparticle gap."], "verdict": {"r²SCAN+rVV10": "It has no polar well along x. When shaken it falls by 245.6 meV a cell, to a form whose shift is 0.00 Å in size. So no barrier is given.", "r²SCAN": "It has no polar well along x. When shaken it falls by 240.1 meV a cell, to a form whose shift is 0.00 Å in size. So no barrier is given.", "PBEsol": "It has no polar well along x. When shaken it falls by 248.0 meV a cell, to a form whose shift is 0.00 Å in size. So no barrier is given.", "LDA": "It has no polar well along x. When shaken it falls by 271.4 meV a cell, to a form whose shift is 0.00 Å in size. So no barrier is given.", "methods_agree_on_whether_it_has_a_stable_polar_form": "yes", "lower_forms": "Another form, listed below or met on the path of reversal, lies under it by at least 245 meV a cell in r²SCAN+rVV10."}, "form_relaxed_from_a_polar_start": {"r²SCAN+rVV10": {"lattice_A": [3.953, 6.728], "thickness_A": 2.57, "polar_shift_A": -0.001, "pairing_A": 0.0}, "r²SCAN": {"lattice_A": [3.956, 6.745], "thickness_A": 2.57, "polar_shift_A": 0.0, "pairing_A": 0.0}, "PBEsol": {"lattice_A": [3.952, 6.704], "thickness_A": 2.57, "polar_shift_A": 0.0, "pairing_A": 0.0}, "LDA": {"lattice_A": [3.935, 6.646], "thickness_A": 2.55, "polar_shift_A": 0.0, "pairing_A": 0.0}, "r²SCAN+rVV10_bonds_A": ["Zr: 2 O at 1.98, 4 F at 2.12"], "gap_eV": {"r²SCAN+rVV10": 4.003, "r²SCAN": 4.016, "PBEsol": 3.449, "PBEsol with spin–orbit coupling": 3.442, "LDA": 3.361, "HSE06": 5.118}, "valence_and_conduction_edges_against_the_vacuum_above_eV": {"r²SCAN+rVV10": [-7.24, -3.237], "r²SCAN": [-7.252, -3.236], "PBEsol": [-6.884, -3.435], "PBEsol with spin–orbit coupling": [-6.882, -3.44], "LDA": [-7.053, -3.692], "HSE06": [-8.038, -2.92]}, "their_places": {"r²SCAN+rVV10": ["Γ", "Γ"], "PBEsol with spin–orbit coupling": ["Γ", "Γ"], "HSE06": ["Γ", "Γ"]}}, "other_forms'_energies_on_that_lattice_meV_per_cell": {"with no polar shift": {"r²SCAN+rVV10": 0.0, "r²SCAN": 0.0, "PBEsol": 0.0, "LDA": 0.0}, "with the cell's two metals shifted opposite ways": {"r²SCAN+rVV10": "relaxes to no shift", "r²SCAN": "relaxes to no shift", "PBEsol": "relaxes to no shift", "LDA": "relaxes to no shift"}}, "other_forms'_energies_on_their_own_lattices_meV_per_cell": {"with no polar shift": {"r²SCAN+rVV10": 0.0, "r²SCAN": 0.0, "PBEsol": 0.0, "LDA": 0.0}, "with the cell's two metals shifted opposite ways": {"r²SCAN+rVV10": "relaxes to no shift", "r²SCAN": "relaxes to no shift", "PBEsol": "relaxes to no shift", "LDA": "relaxes to no shift"}}, "other_forms_in_larger_cells": {"search": "The learned potential PET-MAD relaxed 96 shaken starts in cells of 1×1, 2×1 and 1×2, on the polar form's lattice. r²SCAN+rVV10 then roughly relaxed its lowest other forms, which can lead back to one that is listed above.", "r²SCAN+rVV10": [{"cell": "1×1", "energy_over_the_polar_form_meV_per_cell": -245.0, "space_group_within_0.1_A": "Pmma", "size_of_its_step_V": 0.0, "thickness_A": 2.42}, {"cell": "1×2", "energy_over_the_polar_form_meV_per_cell": -165.0, "space_group_within_0.1_A": "Pmma", "size_of_its_step_V": 0.0, "thickness_A": 3.57}]}, "r²SCAN+rVV10_structure_relaxed_from_a_polar_start": {"cell_A": [[3.9527, 0.0, 0.0], [0.0, 6.7282, 0.0], [0.0, 0.0, 17.0]], "fractional_positions": {"Zr": "0.0124 0.7500 0.5000; 0.0124 0.2500 0.5000", "O": "0.5125 0.7500 0.5000; 0.5125 0.2500 0.5000", "F": "0.0126 0.0000 0.5757; 0.0126 0.0000 0.4243; 0.0125 0.5000 0.5757; 0.0125 0.5000 0.4243"}}, "run_times": ["r²SCAN+rVV10 relaxation in VASP, 5 runs (8 atoms): 196 to 2,016 s each on 16 vCPUs (AMD EPYC, Intel Xeon).", "r²SCAN+rVV10 single point and bands in VASP (8 atoms): 238 s on 32 vCPUs (AMD EPYC).", "r²SCAN+rVV10 relaxation in VASP, 6 runs (8 to 16 atoms): 403 to 2,348 s each on 32 vCPUs (AMD EPYC, Intel Xeon).", "r²SCAN relaxation in VASP, 4 runs (8 atoms): 166 to 2,317 s each on 16 vCPUs (AMD EPYC, Intel Xeon).", "r²SCAN single point and bands in VASP (8 atoms): 705 s on 32 vCPUs (AMD EPYC).", "r²SCAN relaxation in VASP, 3 runs (8 atoms): 904 to 1,349 s each on 32 vCPUs (AMD EPYC).", "PBEsol relaxation in VASP, 6 runs (8 atoms): 83 to 1,509 s each on 16 vCPUs (AMD EPYC, Intel Xeon).", "PBEsol single point and bands in VASP (8 atoms): 567 s on 16 vCPUs (AMD EPYC).", "PBEsol single point and bands with spin–orbit coupling in VASP (8 atoms): 783 s on 32 vCPUs (Intel Xeon).", "LDA relaxation in VASP, 7 runs (8 atoms): 118 to 1,845 s each on 16 vCPUs (AMD EPYC, Intel Xeon).", "LDA single point and bands in VASP (8 atoms): 286 s on 16 vCPUs (AMD EPYC).", "HSE06 single point in VASP (8 atoms): 746 s on 32 vCPUs (AMD EPYC).", "r²SCAN+rVV10 single points with spin in VASP (8 atoms): 798 s on 16 vCPUs (AMD EPYC).", "a search for other forms with the learned potential PET-MAD (16 atoms): 100 s on 16 vCPUs (AMD EPYC).", "r²SCAN+rVV10 single points in VASP (8 atoms): 136 s on 16 vCPUs (Intel Xeon).", "r²SCAN+rVV10 single points in VASP (16 atoms): 632 s on 32 vCPUs (AMD EPYC)."]}